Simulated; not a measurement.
{"title": "The residual resistivity of TiAl (L10) with vacancies on sites of Ti, 5.9 for each 100 of all its sites, which is 12% of its Ti sites", "composition, at.%": {"Ti": 46.9, "Al": 53.1}, "the perfect crystal": "TiAl (L10), P4/mmm (123)", "series": ["The residual resistivity of TiAl (L10) with vacancies on sites of Ti", "The residual resistivity of TiAl (L10) with defects, about 6 for each 100 of all the crystal's sites", "The residual resistivity of aluminides with vacancies on sites of the other element, about 6 for each 100 of all the crystal's sites"], "method": "The Kubo–Greenwood formula, summed by our own script on the levels and velocities of plane-wave PAW DFT in VASP 6.6.1, in r²SCAN, PBEsol and LDA, all on structures that PBEsol relaxed at 400 eV on 2×2×2 k-points. Each method has one self-consistent run on each cell, on 8 other inequivalent k-points, at 400 eV, with a Gaussian smearing of 0.1 eV and the PBE PAW datasets Al and Ti_pv. The runs have no spin, and no moments were tried. A periodic cell conducts perfectly by itself, so each one's conductivity, as a mean over directions, was summed with an added scattering rate η of 0.1 to 0.5 eV (a Lorentzian's half width), and fitted to 1/(ρ + aη) + cη. The result is the cells' mean ρ, and the extrapolation is our own. The atoms are at rest, so it leaves out phonons, as well as grain boundaries, surfaces, spin–orbit coupling and localisation beyond the cell.", "structures found by": "Three supercells of different shapes each had 102 Ti and 102 Al sites. In each, 12 random Ti atoms were taken out. Each cell was shaken and relaxed on the learned potential PET-MAD, and PBEsol then relaxed its atoms and its cell. The disorder is frozen in, and wasn't annealed. We didn't calculate whether the crystal would hold so much, or would hold it in this form, so a real film may instead have other defects, clusters or a second phase.", "our tests": "We compared about 680 of our results with about 3 defects for each 100 sites, in PBEsol, with the dilute limit by another method and program, which they needn't match exactly. In hosts with ample carriers, about 530 defects with no spin gave a median of 0.99 times that limit, with four fifths between 0.78 and 1.22 times, and all between 0.3 and 2.5. Another 70 weak scatterers, whose limit is under 5 µΩ·cm, gave 0.8 to 2.3 times, and 34 that were run with spin 0.2 to 1.9. In semimetals and other hosts with few carriers, 46 gave 0.1 to 3.3 times. That leaves out the cases that we call unresolved and ten whose guests lay in another place, and no larger amount was compared. The functionals share these errors, so their spread is no bound on them.", "lab check": "This method narrowly passed its lab check on crystals. r²SCAN (or PBEsol, for three with moments) was off by a factor of 1.32 on average, where our limit for passing is 1.35, against the measured residual resistivities of 21 crystals with 2 to 26% of vacancies or solutes. It gave 0.6 to 1.3 times the measured value, but 3.5 times for one nitride whose perfect crystal is unstable. It put in the right order all ten pairs that differ only in amount, and whose measured values differ by over 20%. None had interstitials or exchanged atoms, and none was of NiAl, TiN, Ru, Mo, Rh or Ir.", "doubts": ["These cells have no spin, though r²SCAN gives their host or guest moments in some of our other runs. So r²SCAN's value may not be for its own lowest state.", "Some of these results are doubtful; see the notes after them."], "results": {"r²SCAN": {"the residual resistivity, in µΩ·cm": 90.4, "the same from each cell alone, µΩ·cm": [97.6, 86.7, 86.9], "the same from η of 0.2 to 0.6 eV, µΩ·cm": 94.9, "the same for the perfect crystal, which should give zero, µΩ·cm": 2.1, "states at the Fermi level, per eV and atom": 0.78, "the perfect crystal's states there": 0.75}, "PBEsol": {"the residual resistivity, in µΩ·cm": 86.4, "the same from each cell alone, µΩ·cm": [93.4, 82.6, 83.3], "the same from η of 0.2 to 0.6 eV, µΩ·cm": 91.1, "the same for the perfect crystal, which should give zero, µΩ·cm": 2.7, "states at the Fermi level, per eV and atom": 0.89, "the perfect crystal's states there": 0.89}, "LDA": {"the residual resistivity, in µΩ·cm": 86.9, "the same from each cell alone, µΩ·cm": [93.2, 83.1, 84.4], "the same from η of 0.2 to 0.6 eV, µΩ·cm": 91.5, "the same for the perfect crystal, which should give zero, µΩ·cm": 2.8, "states at the Fermi level, per eV and atom": 0.9, "the perfect crystal's states there": 0.91}}, "the methods' range, as % of their mean": 5, "the resistivity over the number of defects for each 100 of all the sites, µΩ·cm": {"r²SCAN": 15, "PBEsol": 15, "LDA": 15}, "the relaxed cells, in PBEsol": {"density, g/cm³": 3.7, "the perfect crystal's density, g/cm³": 3.94, "swelling over the perfect crystal with as many sites, % by volume (unsure by 0.5 points or more)": -1.6, "the largest principal strain of any cell against the perfect crystal, at equal volumes, % (unsure by up to 2 points)": 3.3, "rms move of the atoms from their sites, Å": 0.07, "shortest and typical distance from an atom of the first element to the nearest of the second, Å": {"Ti–Ti": [2.71, 2.79], "Ti–Al": [2.69, 2.77], "Al–Al": [2.72, 2.78]}}, "the first cell": {"vectors, Å": [[-0.013, 11.267, -7.799], [-14.098, -2.806, -3.907], [-5.639, 8.454, 11.694]], "atoms, Å": [["Al", -16.93, 14.08, -3.89], ["Al", -16.9, 5.65, 0.08], ["Al", -16.91, 5.66, 3.95], ["Al", -16.93, 5.64, 7.74], ["Al", -16.9, 8.46, 0.07], ["Al", -16.95, 8.44, 3.93], ["Al", -16.92, 11.26, -3.89], ["Al", -16.88, 11.25, 0.04], ["Al", -16.99, 11.33, 3.94], ["Al", -16.93, 14.09, 0.0], ["Al", -14.14, 0.02, -3.93], ["Al", -14.1, 0.03, -0.03], ["Al", -14.14, 2.83, -3.94], ["Al", -14.09, 2.87, 0.01], ["Al", -14.09, 14.07, -3.87], ["Al", -14.12, 5.63, -7.8], ["Al", -14.12, 5.64, -3.95], ["Al", -14.07, 5.68, 0.05], ["Al", -14.1, 5.67, 4.11], ["Al", -14.11, 5.67, 7.65], ["Al", -14.13, 8.49, -7.83], ["Al", -14.12, 8.46, -3.94], ["Al", -14.07, 8.45, 0.06], ["Al", -14.1, 8.44, 4.19], ["Al", -14.12, 8.44, 7.54], ["Al", -14.09, 11.27, -3.92], ["Al", -14.08, 11.24, 0.08], ["Al", -14.09, 11.26, 4.02], ["Al", -14.11, 14.02, 0.05], ["Al", -14.13, 14.18, 3.93], ["Al", -11.3, 0.02, -3.96], ["Al", -11.26, 0.03, -0.01], ["Al", -11.35, 2.88, -3.97], ["Al", -11.24, 2.86, -0.03], ["Al", -11.25, 14.05, -3.86], ["Al", -11.31, 5.69, -7.75], ["Al", -11.32, 5.67, -4.02], ["Al", -11.27, 5.68, 0.02], ["Al", -11.27, 5.63, 4.06], ["Al", -11.3, 5.64, 7.72], ["Al", -11.26, 8.49, -7.72], ["Al", -11.26, 8.46, -4.08], ["Al", -11.29, 8.42, 0.05], ["Al", -11.33, 8.43, 4.16], ["Al", -11.35, 8.45, 7.57], ["Al", -11.27, 11.25, -3.96], ["Al", -11.28, 11.19, 0.06], ["Al", -11.25, 11.28, 4.05], ["Al", -11.29, 14.01, 0.04], ["Al", -11.25, 14.09, 3.91], ["Al", -8.46, 0.03, -0.04], ["Al", -8.47, 2.82, -4.04], ["Al", -8.46, 2.87, -0.07], ["Al", -8.44, 14.04, -3.83], ["Al", -8.49, 5.72, -4.02], ["Al", -8.48, 5.63, -0.02], ["Al", -8.42, 5.61, 4.0], ["Al", -8.42, 16.89, 0.01], ["Al", -8.48, 8.51, -7.77], ["Al", -8.47, 8.49, -4.03], ["Al", -8.5, 8.43, 0.03], ["Al", -8.39, 8.41, 3.98], ["Al", -8.38, 8.41, 7.76], ["Al", -8.45, 11.26, -3.92], ["Al", -8.48, 11.19, 0.05], ["Al", -8.44, 11.3, 3.92], ["Al", -8.46, 11.31, 7.72], ["Al", -8.41, 13.99, 0.03], ["Al", -8.44, 14.07, 3.85], ["Al", -8.44, 16.95, 3.77], ["Al", -5.63, 0.05, -0.1], ["Al", -5.64, 2.84, -4.08], ["Al", -5.67, 2.84, -0.07], ["Al", -5.66, 14.07, -3.84], ["Al", -5.63, 5.66, -4.0], ["Al", -5.68, 5.63, -0.03], ["Al", -5.65, 5.63, 3.99], ["Al", -5.65, 5.65, 7.78], ["Al", -5.65, 8.5, -7.88], ["Al", -5.65, 8.5, -3.94], ["Al", -5.66, 8.42, 0.01], ["Al", -5.62, 8.44, 3.97], ["Al", -5.62, 8.47, 7.75], ["Al", -5.66, 11.28, -3.88], ["Al", -5.69, 11.26, 0.04], ["Al", -5.61, 11.26, 3.92], ["Al", -5.64, 11.27, 7.75], ["Al", -5.64, 14.04, 0.03], ["Al", -5.65, 14.07, 3.86], ["Al", -5.66, 16.93, 3.84], ["Al", -2.83, 0.03, -0.11], ["Al", -2.85, 2.81, -0.05], ["Al", -2.85, 14.08, -3.89], ["Al", -2.84, 5.65, -3.98], ["Al", -2.86, 5.64, -0.01], ["Al", -2.81, 5.65, 3.94], ["Al", -2.84, 8.46, -3.93], ["Al", -2.84, 8.42, 0.0], ["Al", -2.87, 11.27, -3.91], ["Al", -2.82, 11.25, 0.01], ["Al", -5.66, 8.46, 11.65], ["Al", -0.04, 5.66, -3.91], ["Ti", -15.55, 15.41, -1.92], ["Ti", -15.48, 7.06, 2.04], ["Ti", -9.85, -1.41, -2.0], ["Ti", -15.47, 9.85, 2.11], ["Ti", -15.64, 9.94, 5.84], ["Ti", -15.47, 12.63, -1.94], ["Ti", -15.53, 12.72, 2.07], ["Ti", -9.91, 4.29, -5.88], ["Ti", -15.54, 15.57, 1.9], ["Ti", -12.71, 1.48, -2.01], ["Ti", -12.65, 1.46, 1.94], ["Ti", -12.7, 4.28, -1.93], ["Ti", -12.65, 4.29, 2.04], ["Ti", -12.7, 15.39, -1.9], ["Ti", -12.77, 7.05, -5.89], ["Ti", -12.68, 7.04, -2.07], ["Ti", -12.71, 7.08, 2.18], ["Ti", -12.75, 7.11, 9.62], ["Ti", -12.73, 9.91, -5.9], ["Ti", -12.68, 9.84, -1.99], ["Ti", -12.68, 9.8, 2.09], ["Ti", -7.06, 1.43, -2.07], ["Ti", -12.68, 12.61, -1.93], ["Ti", -12.66, 12.61, 2.1], ["Ti", -7.07, 4.31, -5.88], ["Ti", -12.73, 15.52, 1.91], ["Ti", -7.01, 7.11, -5.91], ["Ti", -9.85, 1.4, -2.06], ["Ti", -9.82, 1.42, 1.94], ["Ti", -9.9, 4.29, -2.09], ["Ti", -9.85, 4.23, 1.99], ["Ti", -9.86, 15.42, -1.89], ["Ti", -9.9, 7.09, -2.03], ["Ti", -9.89, 7.02, 2.11], ["Ti", -9.74, 7.01, 5.91], ["Ti", -9.88, 7.07, 9.61], ["Ti", -9.89, 9.8, -2.02], ["Ti", -9.92, 9.84, 2.14], ["Ti", -9.77, 9.86, 5.85], ["Ti", -4.27, 1.45, -2.14], ["Ti", -9.83, 12.57, -1.91], ["Ti", -9.81, 12.62, 1.92], ["Ti", -9.87, 15.46, 1.95], ["Ti", -4.21, 7.08, -5.91], ["Ti", -7.04, 1.45, 1.88], ["Ti", -7.04, 4.22, -2.15], ["Ti", -7.05, 4.23, 2.05], ["Ti", -7.04, 15.44, -1.86], ["Ti", -7.09, 7.05, -2.01], ["Ti", -7.06, 7.0, 1.95], ["Ti", -7.01, 9.95, -5.89], ["Ti", -7.09, 9.9, -1.93], ["Ti", -7.04, 9.82, 2.01], ["Ti", -7.02, 9.86, 5.84], ["Ti", -7.03, 9.84, 9.64], ["Ti", -7.07, 12.7, 5.82], ["Ti", -1.48, 4.24, -2.03], ["Ti", -7.02, 15.49, 1.88], ["Ti", -7.05, 15.53, 5.76], ["Ti", -1.45, 9.88, -5.87], ["Ti", -4.28, 12.69, -5.82], ["Ti", -4.27, 4.25, -1.98], ["Ti", -4.25, 4.23, 1.93], ["Ti", -4.22, 15.47, -1.91], ["Ti", -4.25, 7.02, -2.04], ["Ti", -4.25, 7.04, 2.06], ["Ti", -4.23, 7.04, 5.89], ["Ti", -18.4, 4.27, 5.78], ["Ti", -4.21, 9.89, -5.96], ["Ti", -4.26, 9.84, -1.91], ["Ti", -4.2, 9.83, 1.94], ["Ti", -18.33, 7.06, 5.86], ["Ti", -4.29, 12.64, -1.9], ["Ti", -4.23, 12.63, 1.97], ["Ti", -18.34, 9.9, 1.96], ["Ti", -12.76, 1.44, -5.9], ["Ti", -4.21, 15.48, 1.98], ["Ti", -18.33, 12.7, 1.91], ["Ti", -12.72, 7.04, -9.72], ["Ti", -1.45, 1.4, 1.9], ["Ti", -15.54, 1.42, -1.94], ["Ti", -15.49, 12.69, -5.85], ["Ti", -1.43, 7.04, -1.95], ["Ti", -15.5, 4.24, -1.99], ["Ti", -15.48, 4.27, 2.05], ["Ti", -15.55, 7.04, -5.9], ["Ti", -15.5, 7.05, -1.89], ["Ti", -15.55, 9.87, -5.86], ["Ti", -15.47, 9.86, -1.96], ["Ti", -12.66, -1.37, -1.98]]}, "notes_on_the_results": {"doubts": ["A cell changed its shape by 3%, which a film's surroundings might not allow."]}, "run_times": ["relaxations with the learned potential PET-MAD, and not DFT, 4 runs (192 to 204 atoms): 33 to 51 s each on 4 vCPUs (AMD EPYC).", "PBEsol relaxation, in VASP, 4 runs (192 to 204 atoms): 666 to 4,625 s each on 32 vCPUs (AMD EPYC, Intel Xeon).", "r²SCAN single point with optical matrix elements, in VASP, 6 runs (192 to 204 atoms): 2,502 to 4,690 s each on 32 vCPUs (AMD EPYC, Intel Xeon).", "PBEsol single point with optical matrix elements, in VASP, 6 runs (192 to 204 atoms): 1,374 to 2,479 s each on 32 vCPUs (AMD EPYC, Intel Xeon).", "LDA single point with optical matrix elements, in VASP, 6 runs (192 to 204 atoms): 1,421 to 3,550 s each on 32 vCPUs (AMD EPYC, Intel Xeon)."]}